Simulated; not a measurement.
{"formula": "Nd3RuO7", "space_group": "Amm2", "property": "electric field gradients and quadrupole couplings", "method": {"name": "r²SCAN", "program": "our DFT code", "known_error": "In our tests on 74 crystals, none a known magnet or with a U, 83 quadrupole couplings lay typically 10% from the measured ones, but small ones can be far off, and in four salts with nearly degenerate d orbitals Fe's Mössbauer splittings were mostly 1.6 to 3 times too large."}, "notes": ["The gradients are for atoms at rest. Vzz is the tensor's principal value of largest size. A coupling is the size of eQVzz/h, for the isotope's tabulated quadrupole moment Q (Stone, IAEA, INDC(NDS)-0833, 2021). A site's number counts its element's sites in the structure's order.", "The gradients are those of the magnetic state, whose order, uneven filling of the orbitals or slight distortion can give a site a gradient or an asymmetry that the structure's symmetry forbids. Where it makes a site's atoms differ, the largest is given. An NQR line leaves out the hyperfine field of that order, which would split it.", "Any hyperfine field from the 4f moments of Nd is left out.", "The remaining notes are on the crystal's structure and ground state.", "Nd is calculated as trivalent, with its 4f electrons held in the core, so their moment and levels are left out. Its PAW file is pslibrary's, regenerated with an added f projector that was set by agreement with VASP.", "r²SCAN can choose the wrong magnetic order, or give one to a crystal that really has none."], "caution": "Some of these results are doubtful; see the notes after them.", "values": {"sites": {"Nd1": {"Vzz_1e21_V_per_m2": null}, "Nd2": {"Vzz_1e21_V_per_m2": null}, "Nd3": {"Vzz_1e21_V_per_m2": null}, "Ru": {"Vzz_1e21_V_per_m2": 8.22, "asymmetry": 0.07, "isotope": "101Ru", "quadrupole_coupling_size_MHz": 91.4, "highest_NQR_line_MHz": 27.4}, "O1": {"Vzz_1e21_V_per_m2": 8.85, "asymmetry": 0.04, "Vzz_axis": "along a", "isotope": "17O", "quadrupole_coupling_size_MHz": 5.48, "highest_NQR_line_MHz": 1.64}, "O2": {"Vzz_1e21_V_per_m2": 9.34, "asymmetry": 0.16, "Vzz_axis": "along a", "isotope": "17O", "quadrupole_coupling_size_MHz": 5.78, "highest_NQR_line_MHz": 1.73}, "O3": {"Vzz_1e21_V_per_m2": 1.54, "asymmetry": 0.88, "Vzz_axis": "along a", "isotope": "17O", "quadrupole_coupling_size_MHz": 0.955, "highest_NQR_line_MHz": 0.258}, "O4": {"Vzz_1e21_V_per_m2": 1.36, "asymmetry": 0.82, "Vzz_axis": "along a", "isotope": "17O", "quadrupole_coupling_size_MHz": 0.843, "highest_NQR_line_MHz": 0.23}, "O5": {"Vzz_1e21_V_per_m2": 5.6, "asymmetry": 0.25, "Vzz_axis": "towards a neighbouring Ru", "isotope": "17O", "quadrupole_coupling_size_MHz": 3.47, "highest_NQR_line_MHz": 1.03}, "O6": {"Vzz_1e21_V_per_m2": 5.67, "asymmetry": 0.4, "Vzz_axis": "towards a neighbouring Ru", "isotope": "17O", "quadrupole_coupling_size_MHz": 3.51, "highest_NQR_line_MHz": 1.02}}}, "structure": {"cell": {"a": 7.514, "b": 10.922, "c": 7.504}, "sites": [["Nd", "4c", 0.2475, 0, 0], ["Nd", "4d", 0, 0.2184, 0.3386], ["Nd", "4e", 0.5, 0.2252, 0.7234], ["Ru", "4c", 0.2515, 0, 0.5347], ["O", "2a", 0, 0, 0.4583], ["O", "2b", 0.5, 0, 0.6216], ["O", "4d", 0, 0.1331, 0.0582], ["O", "4e", 0.5, 0.1308, 0.0027], ["O", "8f", 0.2111, 0.1248, 0.7229], ["O", "8f", 0.2934, 0.127, 0.3628]], "relaxed_in": "r²SCAN", "starting_structure": "a calculated one from the Materials Project"}, "ground_state": {"method": "r²SCAN", "program": "our DFT code", "energy_above_hull_meV_per_atom": 0, "magnetic_order_without_4f_moments": "antiferromagnetic"}, "notes_on_the_results": {"notes": ["In 10²¹ V/m², Vzz comes out as +24.3 (asymmetry 0.73) at Nd1, −18.4 (asymmetry 0.78) at Nd2 and −21.4 (asymmetry 0.58) at Nd3. That isn't given as a value, since the 4f electrons are frozen as a round shell, which leaves out their own gradient.", "By Löwdin's projections, O1's p orbital along the axis of Vzz holds 1.51 electrons, and the two across it 1.71 each on average; O2's p orbital along the axis of Vzz holds 1.50 electrons, and the two across it 1.71 each on average; O6's p orbital along the axis of Vzz holds 1.54 electrons, and the two across it 1.69 each on average. These counts move charge from anions to cations, so they compare only between sites with like neighbours, and to about 0.03 electron. In our tests such counts followed large changes of a gradient, but not always those of about 10%.", "Where the asymmetry is near 1, Vzz's sign and axis say little.", "The remaining notes are on the crystal's structure and ground state.", "The crystal's relaxation began in space group Cmcm with 22 atoms in the primitive cell, and didn't keep that symmetry.", "The pattern of the opposed spins is in doubt, since the order that was lowest in rougher runs seems to lack a change of structure by which the ground state gained.", "Without a U, the gap in r²SCAN of a compound with moments on an open d shell can be several times too narrow.", "The ground state leaves out spin–orbit coupling, which is strong on Ru, and can change or remove the moments, and with them the order and any gap."]}, "run_times": {"this_property": ["Our DFT code, r²SCAN single point with electric field gradients (44 atoms, 96 k-points, spin-polarised): 2.2 min on 16 vCPUs (AMD EPYC).", "Our DFT code, r²SCAN single point (44 atoms, 96 k-points, spin-polarised): 3.6 min on 16 vCPUs (AMD EPYC).", "Together these used 93 vCPU-minutes."]}}